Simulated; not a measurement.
{"material": "amorphous La₂Si₂O₇", "defect": "H in place of O", "method": "These results are calculated by density functional theory, in the hybrid HSE06 unless a key names another functional. The film is modelled by 6 periodic cells, with no surface, which were chosen from 8 for a low energy, a wide gap and few dangling bonds. First the learned potential PET-MAD-S 1.6 quenched them from the melt at about 70 K/ps, with springs to keep hot anions from pairing. r²SCAN then aged each by keeping whichever of over 100 local disturbances lowered it, and r²SCAN+rVV10 relaxed it to zero stress. Plain r²SCAN then relaxed its atoms once more. Each site is a random O atom of a cell. The film only relaxes about the defect, and isn't melted or annealed with it, so an impurity that was there during growth may be bonded otherwise. Our plane-wave PAW DFT code relaxed each charge at fixed volume and spin, first in r²SCAN (500 eV) from distorted starts and from the neighbouring charges' structures, and then in HSE06 (450 eV) from the best of those, at Γ. Spin–orbit coupling and zero-point motion are left out. Charged cells have Kumagai and Oba's correction, and vertical levels that of Gake et al., both in our own code, with the film's dielectric constants from perturbation theory in r²SCAN, at Γ in one to three of its cells.", "known_error": "In our tests, mostly on vacancies, H and main-group guests in oxides and nitrides, a site's thermodynamic level in HSE06 moved by 0.05 eV in VASP at the same structures (root mean square), by 0.2 in a cell four times as large, and by 0.2 with 60% more starts, which moved a mean of six sites by 0.1. Most hardly moved, and a few by 1 eV or more. Those starts moved HSE06's vertical levels by 0.4 eV, and formation energies in both HSE06 and r²SCAN by 0.2, apart from two sites in Si₃N₄. Where we compared them, HSE06's gaps of such cells lay from about 1.5 eV under measured ones (SiO₂ and AlN) to about 1 over (Nb₂O₅), so whether a level near an edge is in a real film's gap isn't settled.", "check_against_measurements": "In HSE06, eleven vertical levels in amorphous oxides were 0.9 eV from measured absorption, photoemission and detrapping energies (root mean square), which misses our bar of 0.6, though an absorption also has the attraction that these leave out. The error in a change was 1.2 eV, against 2.1 for predicting none. HSE06's thermodynamic levels in two silicate glasses failed against redox potentials in melts: under 80% of pairs were in order, and changes were worse than predicting none. A melt compensates each charge and these cells don't, and the errors follow the defect's charge, by about 1 eV for each unit.", "definitions": "A level is the Fermi level at which two relaxed charges are equal in energy, whatever barrier lies between them. A vertical level keeps the atoms of its first charge, and has no attraction between electron and hole. Each method's edges are its own highest filled and lowest empty levels of the same cell with nothing added. They can be tail states, and they and the film's own traps can lie on the miscoordinated atoms that a fast quench leaves. U is the level at which a charge gains an electron less that at which it loses one. It is given only at sites where every carrier is on or beside the defect, so its mean needn't be the difference of the mean levels. A carrier counts as spread if under about half of it lies in a sphere of 15 atoms' volume. So small a cell can't hold a shallow, hydrogen-like state. A state with no unpaired electron is spin-restricted. Each method has its own state of each charge, which is the lowest that it found, except that one with a spread carrier has to be 0.7 eV lower to count, and one with a carrier trapped elsewhere 0.5 eV. Charges that weren't tried can be lower, as the film itself can trap further carriers. A bond is any contact within 0.45 Å of the covalent radii's sum that no third atom bridges at over 80°. Formation energies have the Fermi level at the method's own valence edge, and exchange atoms with H₂ molecules and O₂ molecules. They leave out what the glass itself gained, where undoing the defect shows a gain. An atom's spin or share is that in its Voronoi cell.", "charges_tried": ["+1", "0", "−1"], "site": "2 of 6", "place_angstrom": [6.89, 7.72, 9.32], "bonds_of_the_O_that_was_there_in_r2scan": "Si at 1.65, La at 2.40, La at 2.48, La at 2.58 Å", "the_host_cells_atoms_by_number_of_bonds_in_r2scan": {"La": {"6": 3, "7": 6, "8": 11}, "O": {"2": 3, "3": 46, "4": 21}, "Si": {"4": 20}}, "structure_before_relaxing_made_from_the_r2scan_host": {"lattice_angstrom": [[11.827, -0.189, -0.436], [-0.199, 11.083, 0.387], [-0.418, 0.364, 11.994]], "positions_angstrom": {"La1": [1.03, 6.84, 3.81], "La2": [10.43, 5.67, 6.01], "La3": [8.43, 5.66, 9.57], "La4": [3.99, 1.27, 1.88], "La5": [2.91, 9.39, 6.31], "La6": [5.82, 4.3, 0.14], "La7": [7.05, 10.59, 5.03], "La8": [8.84, 6.11, 2.24], "La9": [1.8, 6.75, 9.69], "La10": [2.69, 10.22, 9.88], "La11": [7.77, 9.98, 1.3], "La12": [11.55, 1.12, 1.29], "La13": [2.99, 3.25, 8.86], "La14": [9.23, 2.0, 6.92], "La15": [5.1, 6.84, 8.0], "La16": [2.03, 3.06, 4.61], "La17": [10.99, 10.38, 5.57], "La18": [5.8, 3.87, 4.61], "La19": [10.89, 8.59, 11.68], "La20": [8.29, 9.49, 8.28], "O21": [2.77, 7.09, 5.68], "O22": [8.95, 10.99, 6.29], "O23": [1.11, 5.15, 5.8], "O24": [4.07, 0.0, 7.26], "O25": [2.17, 2.31, 6.85], "O26": [2.13, 4.99, 2.81], "O27": [11.23, 2.18, 9.66], "O28": [1.05, 8.43, 1.99], "O29": [6.11, 4.75, 8.75], "O30": [0.45, 8.97, 9.79], "O31": [10.27, 4.05, 8.0], "O32": [6.45, 2.63, 1.75], "O33": [5.21, 0.39, 9.42], "O34": [1.73, 1.18, 9.04], "O35": [5.89, 10.26, 2.7], "O36": [4.79, 6.58, 1.01], "O37": [1.58, 9.41, 4.34], "O38": [9.56, 0.3, 8.83], "O39": [3.09, 4.09, 12.76], "O40": [-0.1, 6.92, 8.24], "O41": [9.83, 8.36, 1.66], "O42": [7.16, 8.4, 6.33], "O43": [2.78, 8.4, 11.36], "O44": [4.95, 7.71, 3.37], "O45": [5.21, 2.36, 7.78], "O46": [7.23, 3.42, 6.64], "O47": [10.95, 10.37, 3.06], "O48": [11.35, 2.41, 3.29], "O49": [6.78, 0.2, 7.2], "O50": [1.0, 4.36, 9.55], "O51": [4.47, 0.16, -0.29], "O52": [9.88, 7.75, 9.54], "O53": [4.22, 6.35, 10.51], "O54": [8.41, 6.4, 4.69], "O55": [9.17, 1.73, 11.07], "O56": [7.08, 7.73, 1.85], "O57": [10.85, 7.92, 4.13], "O58": [8.65, 9.45, 3.68], "O59": [6.31, 5.38, 2.65], "O60": [6.08, 6.04, 5.99], "O61": [8.91, 3.49, 2.67], "O62": [4.16, 2.32, 3.9], "O63": [11.52, 1.29, 6.61], "O64": [6.67, 1.3, 11.32], "O65": [3.29, 8.36, 8.47], "O66": [7.57, 3.89, 11.29], "O67": [4.69, 9.82, 4.89], "O68": [1.9, 2.44, 2.27], "O69": [10.53, 5.81, 0.51], "O70": [3.0, 5.49, 7.84], "O71": [7.98, 9.22, 11.2], "O72": [10.54, 4.64, 10.42], "O73": [7.57, 2.56, 9.08], "O74": [4.69, 2.82, 10.55], "O75": [8.45, 6.34, 7.27], "O76": [5.42, 8.64, 11.3], "O77": [10.81, 5.09, 3.42], "O78": [3.41, 9.66, 2.52], "O79": [0.43, 6.75, 11.61], "O80": [10.78, 11.03, 11.55], "O81": [7.37, 1.86, 4.06], "O82": [1.22, 10.73, 7.26], "O83": [10.42, 8.93, 7.3], "O84": [7.2, 6.57, 11.58], "O85": [9.87, 3.5, 5.2], "O86": [1.48, 11.13, 2.13], "O87": [0.69, 4.02, 0.8], "O88": [3.65, 4.54, 5.53], "O89": [8.69, 1.0, 1.83], "Si90": [10.1, 8.98, 3.14], "Si91": [1.76, 9.68, 2.75], "Si92": [4.15, 7.63, 11.54], "Si93": [7.51, 6.82, 5.98], "Si94": [6.5, 3.36, 8.05], "Si95": [2.63, 5.58, 6.24], "Si96": [6.91, 8.04, 10.94], "Si97": [-0.56, 5.61, 12.13], "Si98": [1.21, 1.16, 7.49], "Si99": [10.27, 0.93, 10.11], "Si100": [11.28, 3.74, 9.22], "Si101": [10.29, 3.56, 3.65], "Si102": [7.83, 2.18, 2.52], "Si103": [4.75, 9.32, 3.36], "Si104": [7.74, 2.42, 10.74], "Si105": [2.14, 3.92, 1.61], "Si106": [5.8, 6.87, 2.28], "Si107": [11.1, 8.06, 8.48], "Si108": [5.38, 0.68, 7.8], "Si109": [5.1, 1.28, 10.8], "H110": [6.89, 7.72, 9.32]}}, "gap_in_hse06_ev": 5.89, "gap_in_r2scan_ev": 4.62, "levels": [{"charges": "+1/0", "above_valence_edge_in_hse06_ev": 5.22, "below_conduction_edge_in_hse06_ev": 0.68, "above_valence_edge_in_r2scan_ev": 4.2}, {"charges": "0/−1", "above_valence_edge_in_hse06_ev": 3.9, "below_conduction_edge_in_hse06_ev": 1.99, "above_valence_edge_in_r2scan_ev": 3.1}, {"charges": "+1/−1", "above_valence_edge_in_hse06_ev": 4.56, "below_conduction_edge_in_hse06_ev": 1.33, "above_valence_edge_in_r2scan_ev": 3.65}], "vertical_levels": [{"from_charge": "0", "to_charge": "+1", "above_valence_edge_in_hse06_ev": 3.09, "below_conduction_edge_in_hse06_ev": 2.81}, {"from_charge": "0", "to_charge": "−1", "above_valence_edge_in_hse06_ev": 5.76, "below_conduction_edge_in_hse06_ev": 0.14}, {"from_charge": "−1", "to_charge": "0", "above_valence_edge_in_hse06_ev": 2.02, "below_conduction_edge_in_hse06_ev": 3.87}], "u_by_charge_in_hse06_ev": {"0": -1.32}, "states_in_hse06": [{"charge": "+1", "unpaired_electrons": 0, "lowest_of_the_charges_tried_at_fermi_levels": "below 4.56 eV", "formation_energy_in_hse06_ev": 1.35, "formation_energy_in_r2scan_ev": 2.43, "correction_included_in_hse06_ev": 0.04, "bonds_of_the_added_H": "La at 2.35, La at 2.39, La at 2.42 Å", "other_minima": [{"uncorrected_energy_over_this_in_hse06_ev": 0.26, "unpaired_electrons": 0}], "unpaired_electrons_tried_in_either_method": [0], "starts": {"HSE06": 2, "r²SCAN": 7}, "largest_force_ev_per_angstrom": 0.015, "relaxed_positions_of_atoms_that_moved_over_0.15_angstrom": {"La2": [10.39, 5.57, 6.11], "La8": [9.02, 6.21, 2.45], "La9": [1.69, 6.73, 9.58], "La11": [7.9, 10.28, 1.23], "La19": [11.04, 8.6, 11.7], "O27": [11.21, 2.18, 9.82], "O35": [5.95, 10.41, 2.62], "O40": [-0.26, 6.91, 8.27], "O41": [9.82, 8.52, 1.51], "O43": [2.68, 8.32, 11.26], "O44": [5.26, 7.83, 3.18], "O53": [4.01, 6.15, 10.45], "O55": [9.06, 1.61, 11.07], "O56": [6.96, 7.9, 1.18], "O57": [10.74, 7.87, 3.91], "O58": [8.56, 9.43, 3.53], "O59": [6.57, 5.6, 2.46], "O69": [10.64, 5.83, 0.66], "O71": [7.73, 9.32, 11.09], "O76": [5.26, 8.42, 10.91], "O84": [7.13, 6.54, 11.44], "O89": [8.74, 1.16, 1.84], "Si92": [4.0, 7.48, 11.39], "Si96": [6.77, 8.1, 11.46], "Si103": [4.86, 9.41, 3.27], "Si106": [5.87, 6.96, 2.0], "H110": [7.0, 7.61, 9.19]}}, {"charge": "0", "unpaired_electrons": 1, "carriers": "on or beside the defect", "formation_energy_in_hse06_ev": 6.57, "formation_energy_in_r2scan_ev": 6.62, "bonds_of_the_added_H": "Si at 1.64, La at 2.36, La at 2.46 Å", "atoms_with_most_spin": [{"atom": "H110", "spin": 0.23}, {"atom": "Si96", "spin": 0.15, "from_the_added_atom_angstrom": 1.6, "bonds": "O at 1.60, O at 1.63, H at 1.64, O at 1.66 Å"}, {"atom": "La3", "spin": 0.13, "from_the_added_atom_angstrom": 3.8, "bonds": "O at 2.36, O at 2.37, O at 2.49, O at 2.55, O at 2.56, O at 2.64, O at 3.05 Å"}, {"atom": "La15", "spin": 0.12, "from_the_added_atom_angstrom": 2.4, "bonds": "O at 2.36, H at 2.36, O at 2.41, O at 2.46, O at 2.49, O at 2.70, O at 3.04 Å"}], "other_minima": [{"uncorrected_energy_over_this_in_hse06_ev": 0.21, "unpaired_electrons": 1}], "unpaired_electrons_tried_in_either_method": [1], "starts": {"HSE06": 2, "r²SCAN": 14}, "largest_force_ev_per_angstrom": 0.029, "relaxed_positions_of_atoms_that_moved_over_0.15_angstrom": {"La2": [10.44, 5.53, 6.1], "La8": [8.95, 6.22, 2.45], "O41": [9.8, 8.59, 1.47], "O57": [10.75, 7.79, 3.8], "O71": [7.76, 9.35, 10.92], "O76": [5.25, 8.71, 11.32], "O84": [6.94, 6.68, 11.19], "Si90": [10.09, 9.06, 3.01], "Si96": [6.68, 8.2, 10.64], "H110": [6.13, 8.65, 9.17]}}, {"charge": "−1", "unpaired_electrons": 0, "carriers": "on or beside the defect", "lowest_of_the_charges_tried_at_fermi_levels": "above 4.56 eV", "formation_energy_in_hse06_ev": 10.46, "formation_energy_in_r2scan_ev": 9.72, "correction_included_in_hse06_ev": 0.18, "bonds_of_the_added_H": "La at 2.27, La at 2.34 Å", "unpaired_electrons_tried_in_either_method": [0, 2], "starts": {"HSE06": 1, "r²SCAN": 27}, "largest_force_ev_per_angstrom": 0.014, "relaxed_positions_of_atoms_that_moved_over_0.15_angstrom": {"La15": [5.18, 6.97, 8.15], "La20": [8.16, 9.48, 8.36], "O49": [6.86, 0.39, 7.17], "Si96": [6.89, 7.96, 10.74], "H110": [5.86, 9.1, 8.55]}}]}